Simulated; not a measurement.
{"formula": "LaTi2Al20", "space_group": "Fd-3m", "property": "the elastic constants, and the bulk, shear and Young's moduli, in a hybrid", "method": {"name": "small strains in a hybrid, starting from the crystal as relaxed in B3LYP", "program": "dft", "run_in": "B3LYP", "as_run": ["The DFT code strained the relaxed crystal in B3LYP. Its stresses are corrected for a coarse k-mesh by runs of r²SCAN. r²SCAN has next to no gap there, so a second coarse mesh checks that correction. With unscreened exchange a metal's shear constants may be further off."], "in_general": "The crystal is strained slightly along each independent direction, in the hybrid that relaxed it and its own magnetic order. Each cell's atoms are relaxed on a coarse k-mesh, and r²SCAN's change of stress on a fine one corrects for that, except in a magnetic or correlated insulator, or where a strain nearly closes r²SCAN's gap. The moduli are Hill's means at 0 K. The DFT code relaxes the crystal and each strained cell's atoms, and gives the stresses. Our own scripts combine them and fit the constants.", "caveats": ["Those differ slightly, which adds to the error of any difference between the runs, and can by itself fail a check."]}, "caution": "Some of these results are doubtful; see the notes after them.", "values": {"bulk_modulus_in_GPa": 77, "shear_modulus_in_GPa": 63, "Young's_modulus_in_GPa": 149}, "structure": {"origin_choice": 2, "cell": {"a": 14.846}, "sites": [["La", "8a", 0.125, 0.125, 0.125], ["Ti", "16d", 0.5, 0.5, 0.5], ["Al", "16c", 0, 0, 0], ["Al", "48f", 0.486, 0.125, 0.125], ["Al", "96g", 0.0594, 0.0594, 0.3248]], "relaxed_in": "B3LYP", "starting_structure": "a measured one from the Crystallography Open Database"}, "notes_on_the_results": {"notes": ["The DFT code strained the relaxed crystal in B3LYP. Its stresses are corrected for a coarse k-mesh by runs of r²SCAN. r²SCAN has next to no gap there, so a second coarse mesh checks that correction. With unscreened exchange a metal's shear constants may be further off.", "Elastic constants in GPa (atoms relaxed under strains of about 2%): C₁₁ = 158, C₁₂ = 37.0, C₄₄ = 65.2.", "A polycrystal, by Hill's mean: bulk modulus 77.4 GPa, shear modulus 63.3 GPa, Young's modulus 149 GPa, Poisson's ratio 0.18.", "With 16 k-points on the coarse mesh in place of 8, the bulk and shear moduli are 77.7 and 54.0 GPa, and single strains' stiffnesses move by up to 19%.", "Held at B3LYP's lattice and not its own, and with its atoms relaxed, r²SCAN gives a bulk modulus of 77.8 GPa and a shear modulus of 60.0 GPa."], "on_the_method": {"caveats": ["With 16 k-points on the coarse mesh in place of 8, the bulk and shear moduli are 77.7 and 54.0 GPa, and single strains' stiffnesses move by up to 19%."]}}, "run_times": {"this_calculation": ["r²SCAN relaxation in a fixed cell for the elastic constants, 3 runs (46 atoms, 6×6×6 k-mesh, 5 steps): 42 s to 1.9 min each on 16 vCPUs (AMD EPYC), summing to 4.4 min.", "B3LYP relaxation in a fixed cell for the elastic constants, 2 runs (46 atoms, 2×2×2 k-mesh): 8.9 min (5 steps) and 10 min (6 steps) on 16 vCPUs (AMD EPYC).", "r²SCAN single point for the elastic constants, 4 runs (46 atoms): from 20 s (2×2×2 k-mesh) to 24 s (16 k-points) on 4 vCPUs (Intel Xeon), summing to 89 s.", "r²SCAN single point for the elastic constants, 2 runs (46 atoms, 6×6×6 k-mesh): 26 to 29 s each on 16 vCPUs (AMD EPYC).", "B3LYP single point for the elastic constants, 2 runs (46 atoms, 16 k-points): 3.0 to 3.1 min each on 32 vCPUs.", "Together these used 9.8 vCPU-hours."]}}